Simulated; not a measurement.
{"formula": "TlCaZnBr5", "space_group": "C2/c", "property": "relaxed structure and formation energy", "method": {"name": "r²SCAN+rVV10", "program": "our DFT code"}, "notes": ["A learned potential took the relaxation's first steps, and DFT finished it. No distortion of lower symmetry was looked for, except any that an order of spins or orbitals brings, so the crystal may be unstable against one.", "The values with spin–orbit coupling rest on a further run, with no atom moved. All the others leave it out. In our tests on six compounds, our DFT code and VASP differed by 0.01 eV per atom on average in the coupling's effect on the formation energy.", "The hull is built from a list of measured and predicted phases of these elements, in the same method. Most of those were relaxed by a learned potential and then loosely by DFT, which in a few left the potential's cell as it was.", "Without spin–orbit coupling, which lowers free atoms of Tl, Pb, Bi and Po, the cohesive energy is too high.", "A label such as Br1 counts that element's sites, in the structure's order.", "The formation energy is relative to hcp Tl, fcc Ca, hcp Zn and solid Br₂.", "Our list of phases has no other structure of this formula, so none was compared.", "Without spin–orbit coupling, the gap in r²SCAN+rVV10 of a halide of Tl or Pb is typically about 10% too narrow.", "With spin–orbit coupling a gap in r²SCAN+rVV10 is usually too narrow, so it needn't be nearer the real one than the gap without."], "values": {"formation_energy_eV_per_atom": -1.461, "energy_above_hull_meV_per_atom": 34, "cohesive_energy_eV_per_atom": 3.17, "band_gap_eV": 4.27, "gap_is_direct": false, "least_direct_gap_eV": 4.29, "density_g_per_cm3": 4.49, "volume_Å3_per_atom": 32.79, "magnetic_order": "none", "formation_energy_with_spin_orbit_eV_per_atom": -1.435, "band_gap_with_spin_orbit_eV": 4.01, "least_direct_gap_with_spin_orbit_eV": 4.03, "dimensions_of_bonding": 3, "is_polar": false, "nearest_neighbours_Å": {"Zn–Br": 2.41, "Ca–Br": 2.76, "Tl–Br": 3.18}, "neighbours": {"Tl": "5 Br (1 at 3.18, 2 at 3.28 and 2 at 3.37 Å) [2 more Br at 3.88 Å]", "Ca": "6 Br (2 at 2.76, 2 at 2.93 and 2 at 2.95 Å) [CaBr₆ octahedron, angles 82 to 98°]", "Zn": "4 Br (2 at 2.41 and 2 at 2.43 Å) [ZnBr₄ tetrahedron, angles 102 to 114°]", "Br1": "2 Ca at 2.76 Å (130° apart) and 1 Tl at 3.18 Å", "Br2": "1 Zn at 2.41 Å, 1 Ca at 2.93 Å and 1 Tl at 3.28 Å", "Br3": "1 Zn at 2.43 Å, 1 Ca at 2.95 Å and 1 Tl at 3.37 Å"}, "lowest_mixture_of_other_formulas": [{"formula": "TlCaBr3", "space_group": "Cmcm", "share_of_atoms": 0.625, "formation_energy_eV_per_atom": -1.785, "structure_is_from": "the Materials Project"}, {"formula": "ZnBr2", "space_group": "I4_1/acd", "share_of_atoms": 0.375, "formation_energy_eV_per_atom": -1.011, "structure_is_from": "the Materials Project"}], "energy_above_that_mixture_meV_per_atom": 34}, "structure": {"cell": {"a": 9.256, "b": 12.333, "c": 9.996, "beta": 113.13}, "sites": [["Tl", "4e", 0, 0.3528, 0.25], ["Ca", "4a", 0, 0, 0], ["Zn", "4e", 0, 0.6824, 0.25], ["Br", "4e", 0, 0.0947, 0.25], ["Br", "8f", 0.1266, 0.2111, 0.6254], ["Br", "8f", 0.1786, 0.4276, 0.947]], "relaxed_in": "r²SCAN+rVV10", "before_relaxation": {"source": "a calculated one from the Alexandria database", "space_group": "C2/c", "cell": {"a": 9.568, "b": 12.537, "c": 10.396, "beta": 114.23}, "sites": [["Tl", "4e", 0, 0.3442, 0.25], ["Ca", "4a", 0, 0, 0], ["Zn", "4e", 0, 0.6826, 0.25], ["Br", "4e", 0, 0.0867, 0.25], ["Br", "8f", 0.1201, 0.2111, 0.6254], ["Br", "8f", 0.1791, 0.433, 0.9351]]}}, "notes_on_the_results": {"notes": ["Through its 5 Br, Tl shares edges with 2 Ca and 1 Zn, and corners with 2 Ca and 2 Zn. Through its 6 Br, Ca shares edges with 2 Tl, and corners with 2 Tl, 2 Ca (Ca–Br–Ca 130°) and 4 Zn. Through its 4 Br, Zn shares an edge with 1 Tl, and corners with 2 Tl and 4 Ca.", "No moments survive from a start with parallel spins.", "The band gap is indirect, from Γ to a point near k = (0.24, 0, −0.24). At their nearest, the two edges' k-points lie 0.19 Å⁻¹ apart. The least direct gap lies at a point near k = (0.21, 0, −0.24). Here k is in the reciprocal axes of the conventional cell."], "on_the_method": {"known_error": "On compounds with a large volume per atom in our tests, it missed measured formation enthalpies by 0.06 eV per atom and volumes by 1.7% on average. Its competing phases and elements may have used any of our builds. Put on one zero, their energies agreed within 0.13 meV per atom in nine of ten, but about one magnetic run in fifty ended in another state."}}, "run_times": {"relaxation_and_ground_state": ["The learned potential PET-MAD, first guess at the structure, which DFT may not use (16 atoms): 9 s on 4 vCPUs (AMD EPYC).", "Our DFT code, r²SCAN+rVV10 single point (16 atoms, 3×3×3 k-mesh, spin-polarised): 9 s on 16 vCPUs (Intel Xeon).", "Our DFT code, r²SCAN+rVV10 single point (16 atoms, 16 k-points): 20 s on 4 vCPUs (Intel Xeon).", "Our DFT code, r²SCAN+rVV10 relaxation, 2 runs (16 atoms): 14 s (3×3×3 k-mesh, 6 steps) and 18 s (84 k-points, 2 steps) on 16 vCPUs (Intel Xeon).", "Our DFT code, r²SCAN+rVV10 single point with band energies, 2 runs (16 atoms, 3×3×3 k-mesh): 13 s (bands at 52 k-points) and 15 s (bands at 16 k-points) on 16 vCPUs (Intel Xeon).", "Our DFT code, r²SCAN+rVV10+SOC single point with band energies, 2 runs (16 atoms, 16 k-points): 23 s (bands at 13 k-points) and 29 s (with a search for the band edges over many further k-points) on 16 vCPUs (Intel Xeon).", "Together these used 34 vCPU-minutes."]}}